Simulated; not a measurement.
{"title": "A matched pair for the selective deposition of TiO₂: Ti(NMe₂)₄, with aniline as the inhibitor, on Ru(0001) and on TiO₂", "precursor": "Ti(NMe₂)₄ [tetrakis(dimethylamido)titanium]", "inhibitor": "aniline", "co-reactant": "H₂O [water]", "series": ["Selective deposition: each precursor, after aniline, on two surfaces. The first is bare Ru(0001), and the second is amorphous TiO₂ with 4.1 OH per nm²", "Selective deposition: Ti(NMe₂)₄ [tetrakis(dimethylamido)titanium], after each inhibitor, on two surfaces. The first is bare Ru(0001), and the second is amorphous TiO₂ with 4.1 OH per nm²"], "method": "Plane-wave PAW DFT, on periodic slabs. Learned potentials quenched any glass and proposed the poses and paths, and r²SCAN+rVV10 refined the lowest, so it gives the structures, bond lengths and charges. The other functionals' energies are single points on those structures, with hybrids only where the slab has a gap. A lower pose or path may exist, and only a few sorts of first reaction were searched. On a layer those were up to three sorts at what is left of the surface, and one attack on the inhibitor.", "known_errors": "Such calculations failed our test of whether they predict a measured selectivity. A kinetic rule, which we fixed beforehand, turned their energies into a call of growth on one surface, on the other, or with no selectivity. It was right for 22 of 50 published cases (44%), where always saying “no selectivity” is right for 25. Of the 25 selective cases it got 6 and had 3 backwards, and it called 9 of the other 25 selective. Where all the functionals agreed it was right for 19 of 38. On 24 further cases it got 11, as does that same guess. This tests the slabs, the energies and that rule together, and says nothing of any one energy's accuracy. The simpler comparisons of rates that are given here weren't tested themselves, and neither they nor the methods' agreement should be read as a forecast of whether or where a film grows. Each surface is one small, ideal patch, which is taken to stay as it is. A rate is that of the most reactive site that was found, however scarce, so a face with few such sites can seem as reactive as one with many. Steps, grain boundaries, dirt, later reactions, the precursor's decomposition in the gas and the growth of nuclei are left out, so a ratio of first steps' rates isn't a film's selectivity. This method's transition states missed our check against measurements: r²SCAN+rVV10 put 18 of 19, mostly of small molecules on silicon and metals, lower against the gas than experiments do, and was off by 0.38 eV on average (76% of their mean size, or 3.7 decades in a rate at 250 °C), and rev-vdW-DF2 by 0.30 eV (59%). A second check judged r²SCAN+rVV10's mean errors by pass marks that we fixed beforehand. Its measurements are mostly of small molecules, and its desorptions mostly of weakly bound ones, near 200 K. The 55 free-energy barriers to desorption from metals were 22% off, mostly too high, which passes, but is no better than guessing one value for all (rev-vdW-DF2 was 30% off, mostly too low, and misses). Without Au and Ag r²SCAN+rVV10's error is 32%, which would miss. The 31 on bare oxides and graphite were 18% off, which passes (rev-vdW-DF2 was 29% off, and misses). The 20 prefactors of desorption were 1.5 decades off, mostly too high, which only just passes, but is no better than guessing one value for all. The 16 free-energy barriers to a first reaction on metals were 26% off, mostly too low, which misses (rev-vdW-DF2 was 26% off, mostly too low, and misses). The 14 free-energy barriers to a layer's decomposition on metals were 51% off, mostly too high, which misses, and is no better than guessing one value for all (rev-vdW-DF2 was 50% off, and misses). The worst was four times too high, in a perfect layer that left its fragments no free site, and 3 more layers gave no value. The 10 chances that a precursor reacts at a collision were 4.2 decades off, too high in 8, which misses, and is no better than guessing one value for all (rev-vdW-DF2 was 4.0 decades off, too high in 8, and misses). About half of those references are our estimates from the dose that saturates a face, whereas the calculation is for its best site. The 12 chances that H₂ or CH₄ reacts at a collision with a metal were 1.6 decades off, too high in 12, which passes (rev-vdW-DF2 was 1.0 decades off, too high in 10, and passes). The 43 full layers' densities were 27% off, which misses. On metals the outcome was right for 42 of 43 molecules that react on heating, and 18 of 27 that leave whole, which misses. Another 5 of its slowest cases hadn't ended. No rate was checked for a precursor of Mo, Ru or Hf, on a native oxide, or for any precursor on a layer.", "definitions": "Energies are electronic ones, in eV, with no zero-point term. A binding energy, a top and a reaction energy count from the surface and the molecule apart, and are negative where they lie lower. A reaction's top is its highest saddle, or what stands in for one, and its products may lie higher still. Its barrier is that top above the whole molecule's bound state, as it's given. No barrier was searched between that state and the gas or a path's start, so the desorption barrier is taken as the binding's size. A reaction's values are those of the site where its path was followed, and its product may lie lower at another. A table of the fastest reaction's rates takes each method's own fastest at each temperature. But on a layer each reaction's way in from the gas was followed too, and gives the top where it's the harder step. A layer's loss counts from the intact layer, with any co-reactant apart. It's that of one of the better-held molecules, so a weaker one may go sooner, and the last ones later. A method that has no value for it is given r²SCAN+rVV10's in the fates. Those and the uptakes are a freshly dosed layer's, before any co-reactant. A star marks what is bound to the surface, and ·H a molecule or ligand that has taken up a hydrogen.", "rates": {"about": "Rates are by transition-state theory, from each named method's energies on r²SCAN+rVV10's structures, with a value for each temperature. The spread is the range of the methods' logarithms. rev-vdW-DF2 and optB88-vdW are close kin, so their agreement shows little. Gases are ideal, with their translation, rigid rotation, symmetry number and spin. Calculated vibrations are r²SCAN+rVV10's harmonic ones, of the whole molecule and of the surface's light atoms that it engages. A small imaginary one counts as real, and any under 50 cm⁻¹ is raised to that. Estimated vibrations come from a rule of ours, which turns a gas's rigid motions into soft vibrations and is fitted to calculated ones, so their prefactors are only typical ones. On 919 calculated states, most of them outside that fit, it misses the free energy's thermal part by 12% on average (about 13-fold in a rate at 280 °C), and by far more with bulky ligands, so it's shifted to match a like calculated state where there is one. For a bulky precursor that is bonded or reacting on an insulator's layer, that shift instead comes from fits of ours to how tightly its structure is held, made on about 4,000 calculated states. With each face left out in turn, they miss those states' thermal part by 5% on average (about threefold in a rate at 250 °C). They're less sure in the most crowded states, and at a top that is no saddle. On a conductor's layer the same fits are used, and are less sure, since they were made on insulators. They're corrected there by half of their mean miss on the clean face, for that precursor or else for others. Every site is taken to cover 0.2 nm², to match the calculated one, to ignore its neighbours and to trap each molecule that strikes it while it's empty. Desorption follows from that by detailed balance. “At once” marks a constant over kT/h, about 10¹³ s⁻¹, where this theory fails and no spread is given. A reaction's rate is how fast an unreacted site is converted for good, if that were its only reaction. A product can fall back until its by-product leaves, or until a further step uses it up, which is assumed to take a second. Only the time that a site spends unreacted is counted, so a rate can exceed that step's. A reaction with no barrier, whose product lies below the bound molecule, is taken straight from the gas, with no wait as that molecule, so its rate is an upper limit. A layer's group that leaves as a molecule counts as lost only once it's in the gas. An H atom that splits off an arriving molecule on a metal is assumed not to return. The rate includes the wait for a molecule, so it can't exceed the collisions, and methods that all reach that limit may still differ on the barrier. Tunnelling, other conformers and a weakly bound molecule's free gliding are left out, so the spread isn't the whole error. These are single steps on an ideal face, and not rates of growth.", "celsius": [150, 250, 350], "pressures_Pa": {"precursor": 10, "inhibitor": 100, "co-reactant": 100}}, "surfaces": {"Ru(0001)": {"is": "bare Ru(0001)", "work_function_eV": {"r²SCAN+rVV10": 5.15}}, "TiO₂": {"is": "amorphous TiO₂ with 4.1 OH per nm²", "note": "This is one patch of 1.5 nm² of one glass, whose sites differ from each other and from other patches'. It has a hollow about 5 Å deep. In r²SCAN+rVV10 its three water molecules gain 1.35, 1.05 and 0.44 eV in turn, so the last is too weakly bound to stay even in moist air, and the second would probably desorb in a hot, dry reactor.", "slab's_band_edges_from_the_vacuum_eV": {"r²SCAN+rVV10": {"highest_filled": -7.81, "lowest_empty": -4.6}, "HSE06-D3(BJ)": {"highest_filled": -8.55, "lowest_empty": -4.15}}}}, "precursor_on_the_clean_surfaces": {"Ru(0001)": {"cell": "1.01 nm², 64 atoms before the gas, 3×3 k-points and 510 eV", "doubts": ["Some of these results are doubtful; see the notes after them."], "whole_molecule": {"held_by": "3 bonds between its Ti and the face's Ru and 3 bonds between its N and the face's Ru", "shortest_distances_Å": {"its Ti to the face's Ru": 2.76, "its N to the face's Ru": 2.16}, "its_most_stretched_bond": "Ti–N, by 8%", "bader_charge_of_the_bound_molecule_e": -0.11, "binding_energy_eV": {"r²SCAN+rVV10": -3.74, "rev-vdW-DF2": -3.02, "optB88-vdW": -2.98, "spread": "0.76 eV (20%)"}, "vibrations": "calculated", "desorption": {"log10_prefactor_per_second_at_250_C": 23.8, "log10_rate_constant_per_second": {"r²SCAN+rVV10": [-20.6, -12.1, -6.3], "rev-vdW-DF2": [-12.0, -5.1, -0.5], "optB88-vdW": [-11.5, -4.8, -0.2], "spread": [9.1, 7.3, 6.1]}}}, "fastest_reaction_by_r²SCAN+rVV10_at_250_C": {"equation": "Ti(NMe₂)₄ → C₈H₂₃N₄Ti* + H*, by C–H scission", "doubts": ["Some of these results are doubtful; see the notes after them."], "sort": "scission of one of its C–H bonds", "lengths_at_its_top_Å": {"C–H, parting": 1.52}, "bader_charge_of_the_gas's_atoms_at_its_end_e": -0.6, "barrier_eV": {"r²SCAN+rVV10": 0.39, "rev-vdW-DF2": 0.37, "optB88-vdW": 0.45, "spread": "0.08 eV (21%)"}, "top_eV": {"r²SCAN+rVV10": -3.35, "rev-vdW-DF2": -2.65, "optB88-vdW": -2.53, "spread": "0.82 eV (24%)"}, "reaction_energy_eV": {"r²SCAN+rVV10": -4.35, "rev-vdW-DF2": -3.58, "optB88-vdW": -3.42, "spread": "0.93 eV (21%)"}, "vibrations": "calculated", "log10_prefactor_per_second_at_250_C": 13.1, "notes_on_the_results": {"doubts": ["On its path the molecule comes near its periodic image, so the values include that contact."]}}, "log10_rate_of_the_fastest_reaction_per_site_per_second": {"r²SCAN+rVV10": [4.2, 4.2, 4.1], "rev-vdW-DF2": [4.2, 4.2, 4.1], "optB88-vdW": [4.2, 4.2, 4.1], "spread": [0.0, 0.0, 0.0]}, "other_reactions": [{"equation": "Ti(NMe₂)₄ → Ti(NMe₂)₃* + NMe₂*", "no_result": "DFT followed it, but its top, its product or its rate was unsound, so its values are left out. As calculated it wasn't clearly faster than those that are given, though it might be."}], "notes_on_the_results": {"doubts": ["The bound molecule comes within 3.0 Å of its periodic image, so its energy includes that contact."]}}, "TiO₂": {"cell": "1.46 nm², 117 atoms before the gas, 1×1 k-points and 540 eV", "whole_molecule": {"held_by": "2 bonds between its N and the face's Ti and 1 bond between its Ti and the face's O", "shortest_distances_Å": {"its N to the face's Ti": 2.21, "its Ti to the face's O": 2.16}, "its_most_stretched_bond": "Ti–N, by 10%", "bader_charge_of_the_bound_molecule_e": 0.29, "binding_energy_eV": {"r²SCAN+rVV10": -1.97, "rev-vdW-DF2": -1.49, "optB88-vdW": -1.86, "HSE06-D3(BJ)": -1.93, "ωB97M-V": -1.97, "spread": "0.48 eV (24%)"}, "vibrations": "calculated", "desorption": {"log10_prefactor_per_second_at_250_C": 24.3, "log10_rate_constant_per_second": {"r²SCAN+rVV10": [3.2, 7.3, 10.0], "rev-vdW-DF2": [8.9, 11.9, "at once"], "optB88-vdW": [4.6, 8.4, 10.9], "HSE06-D3(BJ)": [3.7, 7.7, 10.3], "ωB97M-V": [3.3, 7.3, 10.0], "spread": [5.7, 4.6, null]}}}, "fastest_reaction_by_r²SCAN+rVV10_at_250_C": {"equation": "O–H* + Ti(NMe₂)₄ → O–Ti(NMe₂)₃* + HNMe₂", "doubts": ["Some of these results are doubtful; see the notes after them."], "sort": "exchange of its NMe₂ with the face's O–H", "reaction_energy_with_the_by_product_in_the_gas_eV": {"r²SCAN+rVV10": -1.88, "rev-vdW-DF2": -1.64, "HSE06-D3(BJ)": -2.02, "ωB97M-V": -1.91}, "desorption_barrier_of_the_by_product_eV": {"r²SCAN+rVV10": 0.67, "rev-vdW-DF2": 0.52, "optB88-vdW": 0.64, "HSE06-D3(BJ)": 0.58, "ωB97M-V": 0.69, "spread": "0.17 eV (25%)"}, "vibrations": "calculated", "notes_on_the_results": {"doubts": ["No barrier was found on the path to its product, so its rate is an upper limit."]}}, "log10_rate_of_the_fastest_reaction_per_site_per_second": {"r²SCAN+rVV10": [4.2, 4.2, 4.1], "rev-vdW-DF2": [4.2, 4.2, 4.1], "optB88-vdW": [4.2, 4.2, 4.1], "HSE06-D3(BJ)": [4.2, 4.2, 4.1], "ωB97M-V": [4.2, 4.2, 4.1], "spread": [0.0, 0.0, 0.0]}, "other_reactions": [{"equation": "Ti(NMe₂)₄ → Ti(NMe₂)₃* + NMe₂*", "doubts": ["Some of these results are doubtful; see the notes after them."], "notes_on_the_results": {"doubts": ["At 250 °C its product mostly falls back.", "One of its bonds parts where no saddle was located, so its saddle is that of another stage.", "Its reaction energy is that of a lower form of the product, to which no way was calculated."]}}]}}, "inhibitor_on_the_clean_surfaces": {"Ru(0001)": {"cell": "1.01 nm², 64 atoms before the gas, 3×3 k-points and 510 eV", "whole_molecule": {"held_by": "3 bonds between its C and the face's Ru and 1 bond between its N and the face's Ru", "shortest_distances_Å": {"its C to the face's Ru": 2.15, "its N to the face's Ru": 2.21}, "its_most_stretched_bond": "C–C, by 4%", "bader_charge_of_the_bound_molecule_e": -0.29, "binding_energy_eV": {"r²SCAN+rVV10": -3.48, "rev-vdW-DF2": -3.03, "optB88-vdW": -2.75, "spread": "0.73 eV (21%)"}, "vibrations": "calculated", "desorption": {"log10_prefactor_per_second_at_250_C": 19.0, "log10_rate_constant_per_second": {"r²SCAN+rVV10": [-22.2, -14.3, -8.9], "rev-vdW-DF2": [-16.8, -10.0, -5.3], "optB88-vdW": [-13.5, -7.2, -3.0], "spread": [8.7, 7.1, 5.9]}}}, "fastest_reaction_by_r²SCAN+rVV10_at_250_C": {"equation": "aniline → NHPh* + H*, by N–H scission", "doubts": ["Some of these results are doubtful; see the notes after them."], "sort": "scission of its N–H bond", "lengths_at_its_top_Å": {"N–H, parting": 1.45}, "bader_charge_of_the_gas's_atoms_at_its_end_e": -1.01, "barrier_eV": {"r²SCAN+rVV10": 0.95, "rev-vdW-DF2": 0.91, "optB88-vdW": 0.94, "spread": "0.04 eV (4%)"}, "top_eV": {"r²SCAN+rVV10": -2.53, "rev-vdW-DF2": -2.12, "optB88-vdW": -1.8, "spread": "0.73 eV (29%)"}, "reaction_energy_eV": {"r²SCAN+rVV10": -3.47, "rev-vdW-DF2": -3.03, "optB88-vdW": -2.73, "spread": "0.74 eV (21%)"}, "vibrations": "calculated and estimated", "log10_prefactor_per_second_at_250_C": 13.3, "notes_on_the_results": {"doubts": ["By r²SCAN+rVV10 at 250 °C its H could return within a second, so its rate holds only if that H is carried off.", "Its reaction energy is that of a lower form of the product, to which no way was calculated."]}}, "log10_rate_of_the_fastest_reaction_per_site_per_second": {"r²SCAN+rVV10": [4.1, 5.3, 5.3], "rev-vdW-DF2": [4.6, 5.3, 5.3], "optB88-vdW": [4.2, 5.3, 5.3], "spread": [0.5, 0.0, 0.0]}, "other_reactions": [{"equation": "aniline → C₆H₆N* + H*, by C–H scission", "r²SCAN+rVV10": {"reaction_energy_eV": -3.14}}]}, "TiO₂": {"cell": "1.46 nm², 117 atoms before the gas, 1×1 k-points and 540 eV", "whole_molecule": {"held_by": "1 bond between its N and the face's Ti", "shortest_distances_Å": {"its N to the face's Ti": 2.33}, "bader_charge_of_the_bound_molecule_e": 0.12, "binding_energy_eV": {"r²SCAN+rVV10": -1.3, "rev-vdW-DF2": -1.12, "optB88-vdW": -1.36, "HSE06-D3(BJ)": -1.45, "ωB97M-V": -1.37, "spread": "0.33 eV (25%)"}, "vibrations": "calculated", "desorption": {"log10_prefactor_per_second_at_250_C": 17.9, "log10_rate_constant_per_second": {"r²SCAN+rVV10": [3.9, 6.6, 8.4], "rev-vdW-DF2": [6.1, 8.4, 9.9], "optB88-vdW": [3.3, 6.1, 8.0], "HSE06-D3(BJ)": [2.2, 5.2, 7.2], "ωB97M-V": [3.1, 5.9, 7.8], "spread": [3.9, 3.2, 2.7]}}}, "fastest_reaction_by_r²SCAN+rVV10_at_250_C": {"equation": "OH* + aniline → NHPh* + H₂O", "sort": "condensation of its N–H with the face's O–H group", "lengths_at_its_top_Å": {"N–H, parting": 1.33, "H–O, forming": 1.2, "Ti–N, forming": 2.13}, "barrier_eV": {"r²SCAN+rVV10": 1.1, "rev-vdW-DF2": 1.05, "optB88-vdW": 1.11, "HSE06-D3(BJ)": 1.08, "ωB97M-V": 1.28, "spread": "0.23 eV (21%)"}, "top_eV": {"r²SCAN+rVV10": -0.2, "rev-vdW-DF2": -0.07, "optB88-vdW": -0.25, "HSE06-D3(BJ)": -0.37, "ωB97M-V": -0.09, "spread": "0.30 eV (150%)"}, "reaction_energy_with_the_by_product_in_the_gas_eV": {"r²SCAN+rVV10": 0.05, "rev-vdW-DF2": 0.08, "optB88-vdW": -0.09, "HSE06-D3(BJ)": -0.19, "ωB97M-V": 0.05, "spread": "0.27 eV"}, "desorption_barrier_of_the_by_product_eV": {"r²SCAN+rVV10": 0.86, "rev-vdW-DF2": 0.71, "optB88-vdW": 0.77, "HSE06-D3(BJ)": 0.79, "ωB97M-V": 0.84, "spread": "0.15 eV (17%)"}, "vibrations": "calculated", "log10_prefactor_per_second_at_250_C": 12.6}, "log10_rate_of_the_fastest_reaction_per_site_per_second": {"r²SCAN+rVV10": [0.8], "rev-vdW-DF2": [0.8, 0.7, 0.6], "optB88-vdW": [0.8, 2.3, 2.0], "HSE06-D3(BJ)": [1.2, 3.2, 3.0], "ωB97M-V": [-1.1, 0.8, 0.8]}, "other_reactions": [{"equation": "aniline → aniline*, which only swaps a proton with the face", "doubts": ["Some of these results are doubtful; see the notes after them."], "r²SCAN+rVV10": {"reaction_energy_eV": -1.22}, "notes_on_the_results": {"doubts": ["At 250 °C its product mostly falls back.", "Its saddle is very loose, or another motion's.", "Bonds other than its own changed too, and the energies include that.", "Its product is the whole molecule again, so its energy is no scission's, and its rate is only that of the swap."]}}]}}, "inhibitor_layers": {"Ru(0001)": {"form": "a layer of C₆H₆N from aniline, held by N–Ru and C–Ru bonds (aniline → C₆H₆N* + ½ H₂)", "molecules_in_the_cell": 3, "height_Å": 2.6, "bonds_to_the_face": {"N–Ru": {"for_each_molecule": 1.0, "mean_Å": 2.14}, "C–Ru": {"for_each_molecule": 4.7, "mean_Å": 2.28}}, "share_of_the_face_hidden_from_above": 0.74, "widest_opening_from_above_Å": 3.6, "widest_opening_with_one_missing_Å": 6.8, "energy_of_adding_the_first_eV": {"r²SCAN+rVV10": -2.85, "rev-vdW-DF2": -2.47, "optB88-vdW": -2.26, "spread": "0.59 eV (21%)"}, "loss_by_H₂O": {"equation": "C₆H₆N* + H₂O → aniline + OH*", "doubts": ["Some of these results are doubtful; see the notes after them."], "top_eV": {"rev-vdW-DF2": -0.77, "optB88-vdW": -0.76}, "note": "In r²SCAN+rVV10 its top is crossed far faster than this, and the rate is set by the escape of what leaves.", "reaction_energy_with_the_by_product_adsorbed_eV": {"rev-vdW-DF2": -0.86, "optB88-vdW": -0.87}, "reaction_energy_with_the_by_product_in_the_gas_eV": {"r²SCAN+rVV10": 2.12, "rev-vdW-DF2": 1.84, "optB88-vdW": 1.59, "spread": "0.53 eV (25%)"}, "the_same_with_the_product_settled_to_a_lower_form_which_the_rates_do_not_use_eV": {"r²SCAN+rVV10": 1.93, "rev-vdW-DF2": 1.71, "optB88-vdW": 1.5, "spread": "0.43 eV (22%)"}, "vibrations": "calculated", "notes_on_the_results": {"doubts": ["The layer is crowded, in that its weakest molecule gains 0.5 eV less than a lone one in r²SCAN+rVV10. Any one molecule's loss can relieve that, so a fast loss may only thin the layer."]}}}, "TiO₂": {"form": "a layer of C₆H₆N from aniline, held by N–Ti bonds, in place of some of the face's OH (aniline + OH* → C₆H₆N* + H₂O)", "molecules_in_the_cell": 4, "molecules_per_nm2": 2.7, "height_Å": 3.8, "bonds_to_the_face": {"N–Ti": {"for_each_molecule": 1.2, "mean_Å": 2.01}}, "hydrogen_bonds": {"its N–H to the face's O": {"for_each_molecule": 0.2}}, "share_of_the_face_hidden_from_above": 0.73, "widest_opening_from_above_Å": 3.9, "widest_opening_with_one_missing_Å": 6.5, "face's_protons_left_in_the_cell": {"O–H": 2}, "energy_of_adding_the_first_eV": {"r²SCAN+rVV10": 0.05, "rev-vdW-DF2": 0.08, "optB88-vdW": -0.09, "HSE06-D3(BJ)": -0.2, "spread": "0.28 eV"}, "loss_by_heat": {"equation": "C₆H₆N* + H* → aniline", "doubts": ["The step C₆H₆N* + H* → aniline uses up a cell's 2 remaining acidic H, so by itself it can take at most 2 of its 4 molecules, and only thins the layer.", "Some of these results are doubtful; see the notes after them."], "top_eV": {"r²SCAN+rVV10": 0.55, "rev-vdW-DF2": 0.5, "optB88-vdW": 0.49, "HSE06-D3(BJ)": 0.6, "spread": "0.11 eV (20%)"}, "note": "In r²SCAN+rVV10 its top is crossed far faster than this, and the rate is set by the escape of what leaves.", "reaction_energy_with_the_by_product_adsorbed_eV": {"r²SCAN+rVV10": -0.29, "rev-vdW-DF2": -0.25, "optB88-vdW": -0.29, "HSE06-D3(BJ)": -0.29, "spread": "0.04 eV (14%)"}, "reaction_energy_with_the_by_product_in_the_gas_eV": {"r²SCAN+rVV10": 1.14, "rev-vdW-DF2": 0.97, "optB88-vdW": 1.19, "HSE06-D3(BJ)": 1.33, "spread": "0.36 eV (32%)"}, "vibrations": "calculated", "log10_rate_per_molecule_per_second": {"r²SCAN+rVV10": [2.7, 5.7, 7.6], "rev-vdW-DF2": [5.3, 7.7, 9.1], "optB88-vdW": [2.2, 5.2, 7.3], "HSE06-D3(BJ)": [0.4, 3.8, 6.1], "spread": [4.9, 3.9, 3.0]}, "notes_on_the_results": {"doubts": ["The layer is crowded, in that its weakest molecule gains 0.3 eV less than a lone one in r²SCAN+rVV10. Any one molecule's loss can relieve that, so a fast loss may only thin the layer."]}}, "loss_by_H₂O": {"equation": "C₆H₆N* + H₂O → aniline + OH*", "doubts": ["Some of these results are doubtful; see the notes after them."], "top_eV": {"r²SCAN+rVV10": -0.2, "rev-vdW-DF2": -0.08, "optB88-vdW": -0.16, "HSE06-D3(BJ)": -0.07, "spread": "0.13 eV (65%)"}, "reaction_energy_with_the_by_product_in_the_gas_eV": {"r²SCAN+rVV10": -0.15, "rev-vdW-DF2": -0.18, "optB88-vdW": -0.06, "HSE06-D3(BJ)": 0.0, "spread": "0.18 eV (120%)"}, "vibrations": "calculated", "notes_on_the_results": {"doubts": ["Another proposed path, which might be lower, came to nothing in DFT.", "The layer is crowded, in that its weakest molecule gains 0.3 eV less than a lone one in r²SCAN+rVV10. Any one molecule's loss can relieve that, so a fast loss may only thin the layer."]}}, "notes_on_the_results": {"doubts": ["At 200 °C, with the inhibitor at 100 Pa and what it gives off at 0.1 Pa, this layer's free energy is about 0.9 eV a cell above that of a layer of 1 molecule, by r²SCAN+rVV10 and a lone molecule's thermal terms. So it would fill only with more of the inhibitor, or less of that gas."]}}}, "precursor_on_a_full_layer": {"Ru(0001)": {"cell": "1.57 nm², with 139 atoms in the slab and its layer, 2×2 k-points and a cutoff of 510 eV", "whole_molecule": {"held_by": "no bond or hydrogen bond, going by distances", "shortest_distances_Å": {"its H to the face's Ru": 2.68}, "height_of_its_Ti_above_the_undisturbed_layer's_highest_heavy_atom_Å": 3.2, "bader_charge_of_the_bound_molecule_e": -0.02, "binding_energy_eV": {"r²SCAN+rVV10": -0.98, "rev-vdW-DF2": -0.81, "optB88-vdW": -1.1, "spread": "0.29 eV (30%)"}, "vibrations": "estimated", "desorption": {"log10_prefactor_per_second_at_250_C": 18.8, "log10_rate_constant_per_second": {"r²SCAN+rVV10": [8.4, 10.4, 11.8], "rev-vdW-DF2": [10.5, 12.1, "at once"], "optB88-vdW": [7.1, 9.3, 10.8], "spread": [3.4, 2.8, null]}}}, "fastest_reaction_by_r²SCAN+rVV10_at_250_C": {"equation": "Ti(NMe₂)₄ → C₈H₂₃N₄Ti* + H*, by C–H scission", "doubts": ["Some of these results are doubtful; see the notes after them."], "sort": "scission of one of its C–H bonds", "lengths_at_its_top_Å": {"C–H, parting": 1.59}, "barrier_eV": {"r²SCAN+rVV10": 0.66, "rev-vdW-DF2": 0.72, "optB88-vdW": 0.83, "spread": "0.17 eV (26%)"}, "top_eV": {"r²SCAN+rVV10": -0.33, "rev-vdW-DF2": -0.1, "optB88-vdW": -0.27, "spread": "0.23 eV (70%)"}, "reaction_energy_eV": {"r²SCAN+rVV10": -1.16, "rev-vdW-DF2": -0.81, "optB88-vdW": -0.96, "spread": "0.35 eV (30%)"}, "vibrations": "estimated", "log10_prefactor_per_second_at_250_C": 12.1, "notes_on_the_results": {"doubts": ["By r²SCAN+rVV10 at 250 °C its H could return within a second, so its rate holds only if that H is carried off."]}}, "log10_rate_of_the_fastest_reaction_per_site_per_second": {"r²SCAN+rVV10": [2.3, 1.3, 0.7], "rev-vdW-DF2": [-0.1, -0.7, -1.1], "optB88-vdW": [2.6, 1.5, 0.8], "spread": [2.7, 2.2]}, "other_reactions": [{"equation": "[C₆H₅N]H* + Ti(NMe₂)₄ → [C₆H₅N]Ti(NMe₂)₃* + HNMe₂, where the inhibitor's group is in square brackets", "r²SCAN+rVV10": {"top_eV": -0.31, "reaction_energy_with_the_by_product_in_the_gas_eV": -0.79}}]}, "TiO₂": {"note": "These take the layer as given, though r²SCAN+rVV10 doesn't show it to stay at 150 or 250 or 350 °C.", "cell": "1.46 nm², with 161 atoms in the slab and its layer, 1×1 k-points and a cutoff of 540 eV", "doubts": ["Some of these results are doubtful; see the notes after them."], "not_searched": ["The clean face's reaction Ti(NMe₂)₄ → Ti(NMe₂)₃* + NMe₂* wasn't searched here."], "whole_molecule": {"held_by": "no bond or hydrogen bond, going by distances", "shortest_distances_Å": {"its H to the face's Ti": 2.37}, "height_of_its_Ti_above_the_undisturbed_layer's_highest_heavy_atom_Å": -0.8, "bader_charge_of_the_bound_molecule_e": 0.03, "binding_energy_eV": {"r²SCAN+rVV10": -1.13, "rev-vdW-DF2": -1.03, "optB88-vdW": -1.54, "HSE06-D3(BJ)": -1.31, "spread": "0.51 eV (45%)"}, "vibrations": "estimated", "desorption": {"log10_prefactor_per_second_at_250_C": 18.8, "log10_rate_constant_per_second": {"r²SCAN+rVV10": [6.7, 9.0, 10.6], "rev-vdW-DF2": [7.9, 10.0, 11.4], "optB88-vdW": [5.1, 7.3], "HSE06-D3(BJ)": [4.6, 7.3, 9.2]}}}, "fastest_reaction_by_r²SCAN+rVV10_at_250_C": {"equation": "O–H* + Ti(NMe₂)₄ → O–Ti(NMe₂)₃* + HNMe₂", "doubts": ["Some of these results are doubtful; see the notes after them."], "sort": "exchange of its NMe₂ with the face's O–H", "lengths_at_its_top_Å": {"O–H, parting": 1.09, "H–N, forming": 1.45, "Ti–O, forming": 2.48}, "barrier_eV": {"r²SCAN+rVV10": 0.38, "rev-vdW-DF2": 0.64, "optB88-vdW": 0.63, "HSE06-D3(BJ)": 0.65, "spread": "0.27 eV (71%)"}, "top_eV": {"r²SCAN+rVV10": -0.75, "rev-vdW-DF2": -0.38, "optB88-vdW": -0.9, "HSE06-D3(BJ)": -0.66, "spread": "0.52 eV (69%)"}, "reaction_energy_with_the_by_product_in_the_gas_eV": {"r²SCAN+rVV10": -0.39, "rev-vdW-DF2": -0.19, "optB88-vdW": -0.54, "HSE06-D3(BJ)": -0.36, "spread": "0.35 eV (90%)"}, "desorption_barrier_of_the_by_product_eV": {"r²SCAN+rVV10": 1.26, "rev-vdW-DF2": 1.09, "optB88-vdW": 1.28, "HSE06-D3(BJ)": 1.23, "spread": "0.19 eV (15%)"}, "vibrations": "calculated and estimated", "log10_prefactor_per_second_at_250_C": 8.1, "notes_on_the_results": {"doubts": ["The search drew one of the face's own O atoms 2.2 Å up in the products, and the energies include that. No barrier to that was calculated.", "Other bonds changed too, or an inhibitor was pushed up, and the energies include that."]}}, "log10_rate_of_the_fastest_reaction_per_site_per_second": {"r²SCAN+rVV10": [1.3, -0.2, -1.3], "rev-vdW-DF2": [-3.1, -3.8, -4.3], "optB88-vdW": [0.7, 1.2, 0.0], "HSE06-D3(BJ)": [0.1, -1.1, -2.0], "spread": [4.4, 5.0, 4.3]}, "other_reactions": [{"equation": "[C₆H₅N]H* + Ti(NMe₂)₄ → [C₆H₅N]Ti(NMe₂)₃* + HNMe₂, where the inhibitor's group is in square brackets", "r²SCAN+rVV10": {"reaction_energy_with_the_by_product_in_the_gas_eV": -0.93}}], "notes_on_the_results": {"doubts": ["The whole precursor also has a lower state between the inhibitors. In r²SCAN+rVV10 it lies at -1.72 eV from the gas, and a held structure on that way in at -0.50. The rates don't wait in it, and so may be too high where it's cool."]}}}, "precursor_on_a_layer_with_one_molecule_missing": {"Ru(0001)": {"cell": "1.57 nm², with 126 atoms in the slab and its layer, 2×2 k-points and a cutoff of 510 eV", "not_searched": ["No further reaction was searched, since in the learned potential the precursor reacts freely with the face itself."], "whole_molecule": {"held_by": "bonding of its Ti to the face's Ru and bonding of its N to the face's Ru", "shortest_distances_Å": {"its N to the face's Ru": 2.18, "its Ti to the face's Ru": 2.76}, "height_of_its_Ti_above_the_undisturbed_layer's_highest_heavy_atom_Å": 0.3, "bader_charge_of_the_bound_molecule_e": -0.08, "binding_energy_eV": {"r²SCAN+rVV10": -2.81, "rev-vdW-DF2": -2.1, "optB88-vdW": -2.14, "spread": "0.71 eV (25%)"}, "vibrations": "estimated", "desorption": {"log10_prefactor_per_second_at_250_C": 24.7, "log10_rate_constant_per_second": {"r²SCAN+rVV10": [-8.1, -1.8, 2.4], "rev-vdW-DF2": [0.4, 5.0, 8.2], "optB88-vdW": [-0.1, 4.7, 7.9], "spread": [8.5, 6.8, 5.8]}}}, "fastest_reaction_by_r²SCAN+rVV10_at_250_C": {"equation": "Ti(NMe₂)₄ → C₈H₂₃N₄Ti* + H*, by C–H scission", "sort": "scission of one of its C–H bonds", "lengths_at_its_top_Å": {"C–H, parting": 1.48}, "barrier_eV": {"r²SCAN+rVV10": 0.45, "rev-vdW-DF2": 0.43, "optB88-vdW": 0.52, "spread": "0.09 eV (20%)"}, "top_eV": {"r²SCAN+rVV10": -2.36, "rev-vdW-DF2": -1.67, "optB88-vdW": -1.62, "spread": "0.74 eV (31%)"}, "reaction_energy_eV": {"r²SCAN+rVV10": -3.4, "rev-vdW-DF2": -2.65, "optB88-vdW": -2.56, "spread": "0.84 eV (25%)"}, "vibrations": "estimated", "log10_prefactor_per_second_at_250_C": 13.3}, "log10_rate_of_the_fastest_reaction_per_site_per_second": {"r²SCAN+rVV10": [4.2, 4.2, 4.1], "rev-vdW-DF2": [4.2, 4.2, 4.1], "optB88-vdW": [4.2, 4.2, 4.1], "spread": [0.0, 0.0, 0.0]}}, "TiO₂": {"note": "These take the layer as given, though r²SCAN+rVV10 doesn't show it to stay at 150 or 250 or 350 °C.", "cell": "1.46 nm², with 150 atoms in the slab and its layer, 1×1 k-points and a cutoff of 540 eV", "not_searched": ["The clean face's reaction Ti(NMe₂)₄ → Ti(NMe₂)₃* + NMe₂* wasn't searched here."], "whole_molecule": {"held_by": "bonding of its N to the face's Ti and bonding of its Ti to the face's O", "shortest_distances_Å": {"its Ti to the face's O": 2.29, "its N to the face's Ti": 2.18}, "height_of_its_Ti_above_the_undisturbed_layer's_highest_heavy_atom_Å": -1.3, "bader_charge_of_the_bound_molecule_e": 0.22, "binding_energy_eV": {"r²SCAN+rVV10": -1.55, "rev-vdW-DF2": -1.23, "optB88-vdW": -1.72, "HSE06-D3(BJ)": -1.54, "spread": "0.49 eV (32%)"}, "vibrations": "estimated", "desorption": {"log10_prefactor_per_second_at_250_C": 23.1, "log10_rate_constant_per_second": {"r²SCAN+rVV10": [6.0, 9.3, 11.5], "rev-vdW-DF2": [9.8, 12.4, "at once"], "optB88-vdW": [3.9, 7.6, 10.1], "HSE06-D3(BJ)": [6.0, 9.3, 11.5], "spread": [5.9, 4.8, null]}}}, "fastest_reaction_by_r²SCAN+rVV10_at_250_C": {"equation": "O–H* + Ti(NMe₂)₄ → O–Ti(NMe₂)₃* + HNMe₂", "doubts": ["Some of these results are doubtful; see the notes after them."], "sort": "exchange of its NMe₂ with the face's O–H", "lengths_at_its_top_Å": {"O–H, parting": 1.03, "H–N, forming": 1.56, "Ti–O, forming": 2.22}, "barrier_eV": {"r²SCAN+rVV10": 0.7, "rev-vdW-DF2": 0.69, "optB88-vdW": 0.7, "HSE06-D3(BJ)": 0.68, "spread": "0.02 eV (3%)"}, "top_eV": {"r²SCAN+rVV10": -0.85, "rev-vdW-DF2": -0.53, "optB88-vdW": -1.02, "HSE06-D3(BJ)": -0.87, "spread": "0.49 eV (58%)"}, "reaction_energy_with_the_by_product_in_the_gas_eV": {"r²SCAN+rVV10": -2.14, "rev-vdW-DF2": -1.99, "optB88-vdW": -2.34, "HSE06-D3(BJ)": -2.35, "spread": "0.36 eV (17%)"}, "desorption_barrier_of_the_by_product_eV": {"r²SCAN+rVV10": 0.46, "rev-vdW-DF2": 0.27, "optB88-vdW": 0.47, "HSE06-D3(BJ)": 0.33, "spread": "0.20 eV (43%)"}, "vibrations": "calculated and estimated", "log10_prefactor_per_second_at_250_C": 14.8, "notes_on_the_results": {"doubts": ["Other bonds changed too, or an inhibitor was pushed up, and the energies include that."]}}, "log10_rate_of_the_fastest_reaction_per_site_per_second": {"r²SCAN+rVV10": [4.2, 3.3, 2.2], "rev-vdW-DF2": [1.5, 0.4, -0.4], "optB88-vdW": [4.2, 4.1, 3.4], "HSE06-D3(BJ)": [4.2, 3.5, 2.3], "spread": [2.7, 3.7, 3.8]}, "other_reactions": [{"equation": "[C₆H₆N]* + Ti(NMe₂)₄ → NMe₂* + [C₆H₆N]Ti(NMe₂)₃, where the inhibitor's group is in square brackets", "doubts": ["Some of these results are doubtful; see the notes after them."], "r²SCAN+rVV10": {"reaction_energy_with_the_by_product_in_the_gas_eV": -0.18}, "notes_on_the_results": {"doubts": ["It rises to its products, with no saddle.", "The surface without what leaves was built afresh from the undisturbed layer, which gave a lower form than the search's own. No path to that form was searched."]}}]}}, "comparison": {"about": "These are calculated steps on ideal slabs, and no forecast of whether or where a film grows, even where the methods agree. A rule that we built on such steps called 22 of 50 published cases of selective deposition rightly (44%), where always saying “no selectivity” gets 25. What follows comes from the same states as the rates above. The precursor's uptake is how often an empty site gains it for at least a second. Where the bound molecule stays that long, every collision is assumed to count, less any that a calculated saddle before that state turns back. Otherwise it's the collisions times the chance of its likeliest reaction that leaves its central atom there. It has a range where a product can fall back or carry that atom off, or where the whole molecule, if it ignored its neighbours, would fill most sites but leaves within a second, as the further step that uses that state up takes a second or no time. Where r²SCAN+rVV10 has a by-product leave within that second, its calculated exit is the further step, and gives no range. By our own criterion the inhibitor stays where a lone molecule takes the layer's form within 100 s at 100 Pa, and then can't return to the gas within a second. A form that loses an H to a metal, or an acidic one to a bare metallic nitride's N or a metal's adsorbed O (whose hop to the metal is assumed), stays instead unless it's over 0.2 eV uphill in free energy, with that H adsorbed or gone as H₂ at 0.1 Pa, and always where we lack the H's energy. The layer is then taken to be complete, unless heat removes one of its molecules, or takes one over the top of a scission on a metal (other than a β hydrogen's), within a second, which may only thin it, and the precursor then has no rate. Nor has it where a form that wouldn't last crosses such a top, or loses one of two fragments other than H, sooner than it returns to the gas. Otherwise, where no form stays the surface is taken to be clean, though a few molecules may still break there, and where only another form does, whose layer wasn't calculated, the precursor has no rate. A layer is full by our own cut-off on what a further molecule gains, and a missing molecule's site is as it was before the inhibitor came. Further bonds, cross-links and reactions of a molecule's leftover ligands are left out, and only a few sorts of loss were searched. A form that has given off a by-product is assumed not to return, though on a hydroxylated oxide it might, by taking a neighbouring OH's proton.", "the_inhibitor's_fate": {"Ru(0001)": {"note": "These leave out its decomposition, which has no calculated rate.", "r²SCAN+rVV10": ["stays unless it decomposes", "stays unless it decomposes", "stays unless it decomposes"], "rev-vdW-DF2": ["stays unless it decomposes", "stays unless it decomposes", "stays unless it decomposes"], "optB88-vdW": ["stays unless it decomposes", "stays unless it decomposes", "stays unless it decomposes"]}, "TiO₂": {"r²SCAN+rVV10": ["is thinned by heat", "is thinned by heat", "is thinned by heat"], "rev-vdW-DF2": ["is thinned by heat", "is thinned by heat", "is thinned by heat"], "optB88-vdW": ["is thinned by heat", "is thinned by heat", "is thinned by heat"], "HSE06-D3(BJ)": ["is thinned by heat", "is thinned by heat", "is thinned by heat"], "ωB97M-V": ["is thinned by heat", "is thinned by heat", "is thinned by heat"]}}, "log10_of_the_precursor's_uptake_on_Ru(0001)_over_that_on_TiO₂": {"without the inhibitor": {"r²SCAN+rVV10": [0.0, 0.0, 0.0], "rev-vdW-DF2": [0.0, 0.0, 0.0], "optB88-vdW": [0.0, 0.0, 0.0], "spread": [0.0, 0.0, 0.0]}}, "at_250_C": {"the inhibitor": "By r²SCAN+rVV10, on Ru(0001) the inhibitor stays unless it decomposes, and on TiO₂ it is thinned by heat. On Ru(0001) one more molecule would still lower the free energy, by about 0.2 eV, so a real layer may be denser, and may block better. On Ru(0001) no rate is given for the layer's loss by heat. On TiO₂ heat removes a better-held molecule of the layer in about 10^-6 s (C₆H₆N* + H* → aniline, +1.1 eV), but that uses up the acidic H, and so only thins it. What that leaves can differ from the calculated gap. On TiO₂ H₂O removes a better-held molecule of the layer in very roughly 10^-4 s (C₆H₆N* + H₂O → aniline + OH*, -0.2 eV). What that leaves can differ from the calculated gap.", "without the inhibitor": "By r²SCAN+rVV10, on Ru(0001) the precursor binds by 3.7 eV and stays, and is assumed to be taken up at every collision, which is an upper limit, as any barrier on its way in is left out. On TiO₂ the precursor is taken up by reacting (O–H* + Ti(NMe₂)₄ → O–Ti(NMe₂)₃* + HNMe₂), at about 10^4 s⁻¹. On TiO₂ DFT didn't search for a barrier on the way to that path's start, so the rate may be too high. Its calculated uptake is within tenfold on the two by all 3 methods. It's over 1 s⁻¹ on both by all 3 methods."}}}